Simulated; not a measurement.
{"formula": "Ta2V3Al", "space_group": "R-3m", "property": "relaxed structure and formation energy", "method": {"name": "r²SCAN", "program": "dft", "known_error": "On alloys and other crystals with few anions or none in our tests, it missed measured formation enthalpies by 0.05 eV per atom and volumes by 1.5% on average. Its competing phases and elements may have used any of our builds. Put on one zero, their energies agreed within 0.13 meV per atom in nine of ten, but about one magnetic run in fifty ended in another state."}, "notes": ["A learned potential took the relaxation's first steps, and DFT finished it. No distortion of lower symmetry was looked for, except any that an order of spins or orbitals brings, so the crystal may be unstable against one.", "In our tests the cohesive energies of 22 transition metals missed by 0.4 eV per atom on average, and a compound carries its elements' errors in proportion.", "The states at the Fermi level are averaged over about 0.1 eV.", "The formation energy is relative to bcc Ta, bcc V and fcc Al.", "Our list of phases has no other structure of this formula, so none was compared."], "structure": {"cell": {"a": 4.903, "c": 13.012}, "sites": [["Ta", "6c", 0, 0, 0.3749], ["V", "9d", 0.5, 0, 0.5], ["Al", "3a", 0, 0, 0]], "relaxed_in": "r²SCAN", "before_relaxation": {"source": "a calculated one from the Alexandria database", "space_group": "R-3m", "cell": {"a": 4.926, "c": 13.074}, "sites": [["Ta", "6c", 0, 0, 0.3748], ["V", "9d", 0.5, 0, 0.5], ["Al", "3a", 0, 0, 0]]}}, "values": {"formation_energy_eV_per_atom": -0.172, "energy_above_hull_meV_per_atom": 78, "cohesive_energy_eV_per_atom": 5.76, "band_gap_eV": 0.0, "states_at_fermi_level_per_eV_per_atom": 0.94, "unenhanced_sommerfeld_coefficient_mJ_per_K2_per_mol_of_atoms": 2.21, "density_g_per_cm3": 9.96, "volume_Å3_per_atom": 15.05, "magnetic_order": "none", "formation_energy_with_spin_orbit_eV_per_atom": -0.176, "band_gap_with_spin_orbit_eV": 0.0, "states_at_fermi_level_with_spin_orbit_per_eV_per_atom": 0.96, "dimensions_of_bonding": 3, "is_polar": false, "nearest_neighbours_Å": {"V–V": 2.45, "V–Al": 2.59, "Ta–Al": 2.88}, "neighbours": {"Ta": "3 Al at 2.88 Å, 9 V (6 at 2.94 and 3 at 3.06 Å) and 4 Ta (3 at 3.03 and 1 at 3.25 Å)", "V": "4 V at 2.45 Å, 2 Al at 2.59 Å and 6 Ta (4 at 2.94 and 2 at 3.06 Å) [icosahedron]", "Al": "6 V at 2.59 Å and 6 Ta at 2.88 Å [icosahedron]"}, "lowest_mixture_of_other_formulas": [{"formula": "TaV2Al", "space_group": "Fm-3m", "share_of_atoms": 0.619, "formation_energy_eV_per_atom": -0.322, "structure_is_by_analogy": true}, {"formula": "TaV2", "space_group": "P6_3/mmc", "share_of_atoms": 0.286, "formation_energy_eV_per_atom": -0.136, "structure_is_by_analogy": true}, {"formula": "Ta7Al", "space_group": "F4_132", "share_of_atoms": 0.095, "formation_energy_eV_per_atom": -0.124, "structure_is_from": "our own calculations"}], "energy_above_that_mixture_meV_per_atom": 78}, "notes_on_the_results": {"notes": ["The values with spin–orbit coupling rest on a further run, with no atom moved. All the others leave it out. The coupling's change in the states at the Fermi level is only rough, above all near a band's edge, since its tetrahedra aren't corrected for the bands' curvature.", "The hull is built from a list of measured and predicted phases of these elements, in the same method. Most of those were relaxed by a learned potential and then loosely by DFT, which in a few left the potential's cell as it was. Where a further search of such a phase's structure and magnetic order ended lower and lowers the hull, that result counts.", "The TaV₂ in the mixture lies 15 meV per atom below a measured form, which is in space group Fd-3m (COD 1527465).", "No lower state came from starting with parallel or opposed spins."]}, "run_times": {"relaxation_and_ground_state": ["The learned potential PET-OMat, first guess at the structure, which DFT may not use (6 atoms): 9 s on 4 vCPUs (AMD EPYC).", "r²SCAN single point, 11 runs: from 6 s (6 atoms, 7×7×7 k-mesh, light settings) to 19 s (6 atoms, 7×7×7 k-mesh, spin-polarised, light settings) on 4 vCPUs (AMD EPYC), summing to 1.9 min.", "r²SCAN single point, 3 runs (12 atoms, spin-polarised, light settings): from 11 s (196 k-points) to 17 s (216 k-points) on 16 vCPUs (AMD EPYC), summing to 45 s.", "r²SCAN relaxation (6 atoms, 432 k-points, 5 steps): 11 s on 4 vCPUs (AMD EPYC).", "r²SCAN single point with band energies (6 atoms, 8×8×8 k-mesh, bands at 278 k-points): 13 s on 4 vCPUs (AMD EPYC).", "r²SCAN single point with density of states (6 atoms, 6×6×6 k-mesh, 12×12×12 k-mesh for the density of states): 9 s on 4 vCPUs (AMD EPYC).", "r²SCAN+SOC single point with density of states (6 atoms, 6×6×6 k-mesh, 12×12×12 k-mesh for the density of states): 14 s on 16 vCPUs (AMD EPYC).", "Together these used 26 vCPU-minutes."]}}